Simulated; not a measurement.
{"formula": "Sr2CaIn2Sb4", "space_group": "C2/m", "property": "band gap", "method": {"name": "HSE06, without phonons or spin–orbit coupling, but for the values that name the coupling", "program": "dft", "known_error": "In our tests HSE06 closed several narrow gaps, of up to 0.3 eV, and an optical one of 0.75 eV. A zero can also be false where the real crystal has a lower symmetry."}, "values": {"band_gap_eV": 0.0, "band_gap_with_spin_orbit_eV": 0.0}, "structure": {"cell": {"a": 16.806, "b": 4.544, "c": 7.913, "beta": 107.66}, "sites": [["Sr", "4i", 0.1245, 0, 0.5567], ["Ca", "2a", 0, 0, 0], ["In", "4i", 0.3341, 0, 0.0025], ["Sb", "4i", 0.2161, 0, 0.2277], ["Sb", "4i", 0.4854, 0, 0.2778]], "relaxed_in": "r²SCAN+rVV10", "starting_structure": "a calculated one from the Alexandria database"}, "ground_state": {"method": "r²SCAN+rVV10", "program": "dft", "energy_above_hull_meV_per_atom": 54, "band_gap_eV": 0.0, "band_gap_with_spin_orbit_eV": 0.0, "magnetic_order": "none"}, "notes_on_the_results": {"notes": ["The valence and conduction bands overlap, by at least 0.29 eV.", "When HSE06 is made self-consistent with spin–orbit coupling, any gap is still under 0.05 eV."]}, "run_times": {"this_property": ["HSE06 single point with band energies (9 atoms, 72 k-points, bands at 6 k-points): 32 s on 16 vCPUs (Intel Xeon).", "HSE06+SOC single point with band energies (9 atoms, 72 k-points, bands at 2 k-points): 4.1 min on 32 vCPUs (Intel Xeon).", "Together these used 2.3 vCPU-hours."]}}